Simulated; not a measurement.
{"series": "A molecule breaks one of a surface atom's bonds (the etchant: Cl₂; the proton's relay: none; the atom's end groups: Br₂; the atom's bonds to the solid: 2; the earlier steps: 1 × Br₂; the kind of bond: one to the solid)", "what_changes": "the surface and its site", "about": "These values are gathered from the members' own records, and the series may have further members that aren't given here. A pair of members is compared in the methods that have both. The methods disagree on it if two put it in opposite orders, each by more than any stated margin, and it's otherwise too close to tell if one is within that margin. Signs are counted likewise. A percentage is null where the mean size is within the margin. Agreement between methods doesn't show that they're right.", "quantities": [{"quantity": "the adsorption energy, in eV", "methods_and_checks": ["Plane-wave PAW DFT on slabs in VASP 6.6.1, with no zero-point terms. A learned potential proposed the structures, r²SCAN+rVV10 converged them, and any other method is a single point on those. Where 17 saddles from the same search were set against experiments, mostly for small molecules on silicon and metals, r²SCAN+rVV10's energy from the gas was off by 0.38 eV on average (70% of their mean size), and too low in 16. Against seven measured activation energies of eliminations from silanes, halodisilanes and germanes in the gas, r²SCAN+rVV10 with zero-point terms was off by 0.18 eV on average (8%), and missed our mark on the changes between like reactions (0.28 eV off, or about 100% of their mean size). On those molecules ωB97M-V (7%) and CCSD(T) (5%) met our marks. The highest step of one atom's removal didn't predict the measured activation energies of eight whole etches of Si and SiO₂, and missed our mark. Three of those, all by halogens or their atoms, had a stage for which no path to a stable product was found, and the other five were off by 0.8 eV on average (about 80%). These checks, and any counts of repeated searches, are from calculations in our DFT code, another code. The quickest 26 of 28 steps that were searched afresh in both codes had the same sort of outcome, though in one a search found only a part of the path. Their r²SCAN+rVV10 barriers and other energies differed by a mean 0.018 eV (under 2%), and by at most 0.05 eV but for two reaction energies (0.13 and 0.28 eV), whose searches probably found different products. The other 2 weren't compared. RPBE has no dispersion term, so can put a state that dispersion binds, as it does a large adsorbed molecule, far too high. The methods' agreement is therefore also counted without it."], "members": [{"member": "Ge(100)-(2×1), with one Br on each dimer atom; site 1; (*Ge)₂GeBr₂; bond to *Ge (a back bond)", "note": "Its own record lists a doubt. A search for the etchant's first reaction there has a record of its own. One of its site's halogens bridges two atoms. Its layer is crowded, and the value includes that strain or its relief.", "r²SCAN+rVV10": -0.23, "HSE06-D3(BJ)": -0.24, "rev-vdW-DF2": -0.24, "RPBE": 0.16}, {"member": "Si(100)-(2×1), with one Br on each dimer atom; site 1; (*Si)₂SiBr₂; bond to *Si (a back bond)", "note": "Its own record lists a doubt. A search for the etchant's first reaction there has a record of its own. One of its site's halogens bridges two atoms. Its layer is crowded, and the value includes that strain or its relief.", "r²SCAN+rVV10": -0.32, "HSE06-D3(BJ)": -0.28, "rev-vdW-DF2": -0.34, "RPBE": 0.05}], "agreement": {"margin": 0.03, "all methods but RPBE": {"on_each_member's_sign": {"agree": 2, "disagree": 0}, "on_each_pair's_order": {"agree": 1, "disagree": 0}}, "all methods": {"on_each_member's_sign": {"agree": 0, "disagree": 2}, "on_each_pair's_order": {"agree": 1, "disagree": 0}}, "HSE06-D3(BJ) against r²SCAN+rVV10": {"on_each_member's_sign": {"agree": 2, "disagree": 0}, "on_each_pair's_order": {"agree": 1, "disagree": 0}, "mean_difference": 0.015, "mean_absolute_difference_as_percent_of_the_mean_size": 9.1, "mean_absolute_difference_in_changes_between_members_as_percent_of_their_mean_size": 55.6}, "rev-vdW-DF2 against r²SCAN+rVV10": {"on_each_member's_sign": {"agree": 2, "disagree": 0}, "on_each_pair's_order": {"agree": 1, "disagree": 0}, "mean_difference": -0.015, "mean_absolute_difference_as_percent_of_the_mean_size": 5.5, "mean_absolute_difference_in_changes_between_members_as_percent_of_their_mean_size": 11.1}, "RPBE against r²SCAN+rVV10": {"on_each_member's_sign": {"agree": 0, "disagree": 2}, "on_each_pair's_order": {"agree": 1, "disagree": 0}, "mean_difference": 0.38, "mean_absolute_difference_as_percent_of_the_mean_size": 138.2, "mean_absolute_difference_in_changes_between_members_as_percent_of_their_mean_size": 22.2}}}, {"quantity": "the reaction energy, in eV", "methods_and_checks": ["Plane-wave PAW DFT on slabs in VASP 6.6.1, with no zero-point terms. A learned potential proposed the structures, r²SCAN+rVV10 converged them, and any other method is a single point on those. Where 17 saddles from the same search were set against experiments, mostly for small molecules on silicon and metals, r²SCAN+rVV10's energy from the gas was off by 0.38 eV on average (70% of their mean size), and too low in 16. Against seven measured activation energies of eliminations from silanes, halodisilanes and germanes in the gas, r²SCAN+rVV10 with zero-point terms was off by 0.18 eV on average (8%), and missed our mark on the changes between like reactions (0.28 eV off, or about 100% of their mean size). On those molecules ωB97M-V (7%) and CCSD(T) (5%) met our marks. The highest step of one atom's removal didn't predict the measured activation energies of eight whole etches of Si and SiO₂, and missed our mark. Three of those, all by halogens or their atoms, had a stage for which no path to a stable product was found, and the other five were off by 0.8 eV on average (about 80%). These checks, and any counts of repeated searches, are from calculations in our DFT code, another code. The quickest 26 of 28 steps that were searched afresh in both codes had the same sort of outcome, though in one a search found only a part of the path. Their r²SCAN+rVV10 barriers and other energies differed by a mean 0.018 eV (under 2%), and by at most 0.05 eV but for two reaction energies (0.13 and 0.28 eV), whose searches probably found different products. The other 2 weren't compared. RPBE has no dispersion term, so can put a state that dispersion binds, as it does a large adsorbed molecule, far too high. The methods' agreement is therefore also counted without it."], "members": [{"member": "Ge(100)-(2×1), with one Br on each dimer atom; site 1; (*Ge)₂GeBr₂; bond to *Ge (a back bond)", "note": "Its own record lists a doubt. A search for the etchant's first reaction there has a record of its own. One of its site's halogens bridges two atoms. Its layer is crowded, and the value includes that strain or its relief. It's to the lowest product found. The first search's product gives -1.66 eV in r²SCAN+rVV10. The lowest product also has Ge49–Br82 formed, and Ge52–Br81 parted, which its energy includes.", "r²SCAN+rVV10": -2.13, "HSE06-D3(BJ)": -2.02, "rev-vdW-DF2": -1.86, "RPBE": -0.76}, {"member": "Si(100)-(2×1), with one Br on each dimer atom; site 1; (*Si)₂SiBr₂; bond to *Si (a back bond)", "note": "Its own record lists a doubt. A search for the etchant's first reaction there has a record of its own. One of its site's halogens bridges two atoms. Its layer is crowded, and the value includes that strain or its relief. It's to the lowest product found. The first search's product gives -1.83 eV in r²SCAN+rVV10.", "r²SCAN+rVV10": -2.47, "HSE06-D3(BJ)": -2.4, "rev-vdW-DF2": -2.26, "RPBE": -1.09}], "agreement": {"margin": 0.03, "all methods but RPBE": {"on_each_member's_sign": {"agree": 2, "disagree": 0}, "on_each_pair's_order": {"agree": 1, "disagree": 0}}, "all methods": {"on_each_member's_sign": {"agree": 2, "disagree": 0}, "on_each_pair's_order": {"agree": 1, "disagree": 0}}, "HSE06-D3(BJ) against r²SCAN+rVV10": {"on_each_member's_sign": {"agree": 2, "disagree": 0}, "on_each_pair's_order": {"agree": 1, "disagree": 0}, "mean_difference": 0.09, "mean_absolute_difference_as_percent_of_the_mean_size": 3.9, "mean_absolute_difference_in_changes_between_members_as_percent_of_their_mean_size": 11.8}, "rev-vdW-DF2 against r²SCAN+rVV10": {"on_each_member's_sign": {"agree": 2, "disagree": 0}, "on_each_pair's_order": {"agree": 1, "disagree": 0}, "mean_difference": 0.24, "mean_absolute_difference_as_percent_of_the_mean_size": 10.4, "mean_absolute_difference_in_changes_between_members_as_percent_of_their_mean_size": 17.6}, "RPBE against r²SCAN+rVV10": {"on_each_member's_sign": {"agree": 2, "disagree": 0}, "on_each_pair's_order": {"agree": 1, "disagree": 0}, "mean_difference": 1.38, "mean_absolute_difference_as_percent_of_the_mean_size": 59.8, "mean_absolute_difference_in_changes_between_members_as_percent_of_their_mean_size": 2.9}}}]}